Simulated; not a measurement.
{"title": "On ScF₃(100) at its fivefold site, HBr hands one Br to one Sc atom, and leaves with one of the surface's halogen atoms", "sort": "barrier of a ligand exchange", "process": "A model of a step in thermal atomic layer etching. Materials and reagents are varied systematically, so this pair needn't be a known or workable etch.", "equation": "F* + HBr → Br* + HF", "notation": "A star marks what is bound to the surface. Each gas is the one written molecule, though some would condense or form dimers, as those of Al and Ga do strongly.", "surface": "ScF₃(100) at its fivefold site. The reacting atom is one of the top Sc atoms, chosen for its low coordination. It starts with 5 F as neighbours, of which no F is terminal. Only paths that hand the ligand to that atom were searched.", "series": [{"series": "On fluorides and fluorinated surfaces, HBr hands one Br to a metal atom, and leaves with one of the surface's halogen atoms", "what_changes": "the surface", "here": "ScF₃(100) at its fivefold site"}, {"series": "On ScF₃(100) at its fivefold site, a reagent hands one Br to one Sc atom, and leaves with one of the surface's halogen atoms", "what_changes": "the reagent", "here": "HBr"}, {"series": "On ScF₃(100) at its fivefold site, HL hands one L to one Sc atom, and leaves with one of the surface's halogen atoms", "what_changes": "the ligand L", "here": "Br"}], "method": {"slab": "The slab was cut from the crystal, at r²SCAN+rVV10's lattice, as a stoichiometric and nonpolar one whose ending the learned potential PET-MAD chose. Both its sides were relaxed in r²SCAN+rVV10 before its lowest atoms were held. For this record DFT relaxed all but the 35 held atoms of the slab's 120 (Sc₃₀F₉₀), in a periodic cell of 12.72 by 12.72 Å at 90° (1.62 nm²) that is 25 Å high.", "dft": "Plane-wave PAW DFT, with a cutoff of 570 eV (around which the plane waves fade out), the Γ point alone, Gaussian smearing of 0.02 eV and a dipole correction. Each gas is one molecule in a box, at the same cutoff. Structures were converged on r²SCAN+rVV10's own forces, to 0.03 eV/Å unless a doubt says otherwise, by our optimiser, in which a learned potential only chooses the next point. Each energy is then a single point with a search for lower electronic states, magnetic ones included. The values in HSE06-D3(BJ), rev-vdW-DF2, RPBE and ωB97M-V are such single points on r²SCAN+rVV10's structures, and not those methods' own minima or saddles. RPBE has no dispersion term, so can put a state that dispersion binds, as it does a large adsorbed molecule, far too high.", "search": "Paths were searched with the potential PET-MAD (PET-MAD-S 1.6, learned from r²SCAN without spin), with D3(BJ) added. From 16 choices of reacting atoms it relaxed 248 poses with the bonds half made, tried to climb from 25 of them to saddles, and drove the bonds from 20 other starts, and found 20 paths, repeats included. The choices were of these sorts: H goes to a bridging F of the same Sc atom; H goes to a terminal F that isn't bonded to that Sc atom. 2 of the lowest paths were then tried in DFT. The record gives one that runs downhill from the gas if there is one, and otherwise the lowest, preferring those without side reactions. Each saddle has a negative curvature in DFT, and was followed down on both sides. A lower path, or another reaction altogether, may exist. Any barrier between the gas and the path's start wasn't searched for in DFT. Where a path's products lie above its saddle, it was ranked mostly by their energy in the potential. The potential also searched for deeper bound states, from about 30 starts in which the ligand had already passed.", "zero_point_terms": "They are harmonic, from the vibrations of 10 atoms at and around the reacting bonds, with all the others held.", "warnings": "The optimiser's points go through the program's interface for dynamics, which can warn of a trajectory's energy whenever the search jumps to an unrelated structure. A real change of electronic state at a given structure shows against its single point, and is then listed as a doubt."}, "known_errors": ["This sort missed our check against the temperatures at which chlorosilanes begin to exchange Cl for F on fluoride powders, which tests only an order. Over 14 cases, the path's highest point over the free reagent in r²SCAN+rVV10 put 16 of 22 like pairs (73%) in the measured order, where the mark was 75% and chance gives 50%. No other reagent or sort of surface was tested. Si(CH₃)₄, which doesn't react, lay above SiCl₄ on 5 of the 5 fluorides that have both values, where the mark was 5 of 6. No single step's measured barrier was found.", "A search with twice the effort and another seed led DFT to a highest saddle or a product over 0.1 eV lower in 8 of 28 repeated cases (by up to 1.19 eV), and to another sort of outcome in 3. On bare oxides alone, it found a lower one in 4 of 7. A finer k-mesh changed 14 cases' energies by 0.003 eV on average (0.4% of their mean size), and by at most 0.01.", "Molecules and crystals passed our check of the changes between like cases, against measured or tabulated enthalpies, which include the vibrations that these energies lack. r²SCAN+rVV10's mean errors, with their shares of the enthalpies' mean size, were 0.17 eV (5%) for 19 sublimations of halides, 0.10 eV (9%) for 13 gaseous dimers and adducts, 0.31 eV (33%) for 9 gas reactions that each exchange two to four F for Cl (half of it from InF₃ alone) and 0.33 eV (35%) for 4 reactions that form gaseous acetylacetonates. In the first two groups its values mostly lie above the enthalpies. On r²SCAN+rVV10's structures the four shares were 4, 8, 50 and 52% in HSE06-D3(BJ); 11, 10, 39 and 46% in rev-vdW-DF2; 43, 42, 41 and 53% in RPBE; 4, 5, 35 and 24% in ωB97M-V.", "Energies are electronic ones, extrapolated to no smearing, with no zero-point, thermal or entropy terms and no spin–orbit coupling. They hold for this slab and coverage, and the slab's size wasn't varied for this case."], "doubts": ["Some of these results are doubtful; see the notes after them."], "reacting_bonds": {"site_and_mechanism": "H goes to a terminal F that isn't bonded to that Sc atom", "bonds_to_form": ["Br122–Sc23", "H121–F112"], "bonds_to_break": ["H121–Br122"]}, "outcome": "One saddle was found on the path. This path's largest rise is from the path's start to the products apart. Off this path, a larger rise is the leaving molecule's desorption (with any later settling of the surface), after the exchange, from the most strongly bound state that a separate search found.", "values": [{"quantity": "barrier, for a later part of the step"}, {"quantity": "saddle's energy from the gas, for a later part of the step"}, {"quantity": "reverse barrier, for a part of the step"}, {"quantity": "largest rise", "definition": "Each method's own largest rise from one state to a later one, between the reactants and the products, among the path's states that it calculated. In r²SCAN+rVV10 it's from the path's start to the products apart.", "eV": {"r²SCAN+rVV10": 0.97, "HSE06-D3(BJ)": 0.89, "rev-vdW-DF2": 0.88, "RPBE": 0.7, "ωB97M-V": 0.81}, "agreement": "The slab's 4 methods with dispersion span 0.16 eV, or 16% of r²SCAN+rVV10's value.", "zero_point_term_to_add_eV": {"r²SCAN+rVV10": 0.0}}, {"quantity": "reaction energy", "definition": "The energy of the products apart less that of the reactants apart. It's negative where the step releases energy. The surface after was relaxed from this path's end, and may not be in its lowest form.", "eV": {"r²SCAN+rVV10": -0.04, "HSE06-D3(BJ)": -0.08, "rev-vdW-DF2": 0.08, "RPBE": 0.28, "ωB97M-V": -0.09}, "agreement": "The slab's 4 methods with dispersion disagree on the sign, and span 0.17 eV. RPBE, without dispersion, has the opposite sign to r²SCAN+rVV10.", "zero_point_term_to_add_eV": {"r²SCAN+rVV10": 0.06}}, {"quantity": "reaction energy before anything leaves", "definition": "The energy of the path's end less that of the reactants apart.", "eV": {"r²SCAN+rVV10": -0.47, "HSE06-D3(BJ)": -0.39, "rev-vdW-DF2": -0.22, "RPBE": 0.37, "ωB97M-V": -0.38}, "agreement": "The slab's 4 methods with dispersion agree on the sign, and span 0.25 eV, or 53% of r²SCAN+rVV10's value. RPBE, without dispersion, has the opposite sign to r²SCAN+rVV10.", "zero_point_term_to_add_eV": {"r²SCAN+rVV10": 0.15}}, {"quantity": "desorption energy of what leaves", "definition": "The energy of the products apart less that of the path's end. It includes the surface's relaxation afterwards, and no barrier to it was searched for.", "eV": {"r²SCAN+rVV10": 0.43, "HSE06-D3(BJ)": 0.31, "rev-vdW-DF2": 0.3, "RPBE": -0.09, "ωB97M-V": 0.29}, "agreement": "The slab's 4 methods with dispersion agree on the sign, and span 0.14 eV, or 33% of r²SCAN+rVV10's value. RPBE, without dispersion, has the opposite sign to r²SCAN+rVV10.", "zero_point_term_to_add_eV": {"r²SCAN+rVV10": -0.09}}, {"quantity": "energy of the deepest bound state that a separate search found", "definition": "From the reactants apart. The potential proposed it, and DFT relaxed it. The way into it wasn't calculated. In it the exchange is done, and the molecule that is to leave is still adsorbed. It has the bonds Sc23–Br122 2.81, Sc24–Br122 2.68, Sc25–F112 2.08, F111–H121 1.25 and F112–H121 1.06 Å.", "eV": {"r²SCAN+rVV10": -1.44, "HSE06-D3(BJ)": -1.33, "rev-vdW-DF2": -1.14, "RPBE": -0.51, "ωB97M-V": -1.43}, "agreement": "The slab's 4 methods with dispersion agree on the sign, and span 0.30 eV, or 21% of r²SCAN+rVV10's value. RPBE, without dispersion, has the same sign as r²SCAN+rVV10."}, {"quantity": "rise from that state", "definition": "The energy of the leaving gas and the surface after the step, less that state's. It is the leaving molecule's desorption (with any later settling of the surface), after the exchange, from the most strongly bound state that a separate search found. It matters only if the molecule reaches that state. The other values count from the path's own states.", "eV": {"r²SCAN+rVV10": 1.4, "HSE06-D3(BJ)": 1.25, "rev-vdW-DF2": 1.22, "RPBE": 0.8, "ωB97M-V": 1.34}, "agreement": "The slab's 4 methods with dispersion span 0.18 eV, or 13% of r²SCAN+rVV10's value."}], "notes": ["The potential also found a route to the products apart with no saddle, whose top it puts at -0.1 eV, so the gas may be able to leave without crossing this one.", "The bond H121–F112 is already made at the path's start, so the reagent is chemically bound there, and any barrier to that bond's forming is unknown.", "No rate is given, since the barrier or the vibrations that were calculated don't support one."], "states": {"about": "All of these are r²SCAN+rVV10's, unless a key names another method. An atom's number is its place in the cell, and a bonded neighbour is any atom within about 1.3 times the sum of the covalent radii, which at a saddle can be a mere contact. Energies count from the surface before the step, with any arriving gas far away. An imaginary wavenumber is from DFT's curvature along a direction that the optimiser's model gave, so its size is a lower limit. Stiff vibrations are the harmonic ones above 1300 cm⁻¹, of the atoms around the reacting bonds alone. A slab's gap and edges are those of the whole thin slab at its k-points, surface states and underside included, so they aren't the material's own. Where a molecule has no bound empty level, its LUMO is a state of its box. The dipole is the whole cell's, and is positive where its positive end is on top. A bond is called parted once it's over a fifth longer than at first, so its atoms can still be bonded neighbours.", "in_order": [{"state": "the surface before the step", "is": "a minimum", "bonded_neighbours_Å": {"Sc23": "F70 1.92, F97 1.98, F98 1.99, F99 1.99, F92 1.99", "F112": "Sc24 1.83"}, "bader_charges_e": {"Sc23": 2.27, "F112": -0.69}, "gap_eV": {"r²SCAN+rVV10": 5.96, "HSE06-D3(BJ)": 7.66}, "band_edges_from_the_vacuum_eV": {"r²SCAN+rVV10": {"highest_filled": -10.08, "lowest_empty": -4.12}, "HSE06-D3(BJ)": {"highest_filled": -11.18, "lowest_empty": -3.52}}, "dipole_e_Å": 0.01}, {"state": "the arriving gas", "is": "a molecule of HBr", "lengths_Å": {"H121–Br122": 1.42}, "stiff_vibrations_per_cm": [2637], "bonded_neighbours_Å": {"H121": "Br122 1.42", "Br122": "H121 1.42"}, "bader_charges_e": {"H121": 0.13, "Br122": -0.13}, "homo_lumo_gap_eV": {"r²SCAN+rVV10": 6.8, "HSE06-D3(BJ)": 7.32}}, {"state": "the path's start", "is": "a minimum", "energy_eV": -1.01, "lengths_Å": {"Br122–Sc23": 2.66, "H121–F112": 1.09, "H121–Br122": 1.77}, "stiff_vibrations_per_cm": [1605], "bonded_neighbours_Å": {"Sc23": "F97 2.01, F98 2.01, F70 2.01, F92 2.01, F99 2.07, Br122 2.66", "F112": "H121 1.09, Sc24 2.05", "H121": "F112 1.09, Br122 1.77", "Br122": "H121 1.77, Sc23 2.66"}, "bader_charges_e": {"Sc23": 2.24, "F112": -0.73, "H121": 0.6, "Br122": -0.57, "sum over the atoms from the gas": 0.03}, "gap_eV": {"r²SCAN+rVV10": 3.98, "HSE06-D3(BJ)": 5.18}, "dipole_e_Å": 0.1}, {"state": "the saddle", "is": "a saddle", "energy_eV": -0.33, "lengths_Å": {"Br122–Sc23": 2.68, "H121–F112": 0.93, "H121–Br122": 3.52}, "angles_deg": {"H121–Br122–Sc23": 135, "Br122–H121–F112": 50}, "imaginary_wavenumber_per_cm": 193, "stiff_vibrations_per_cm": [3978], "bonded_neighbours_Å": {"Sc23": "F70 1.99, F98 2.01, F92 2.01, F97 2.05, F99 2.08, Br122 2.68", "F112": "H121 0.93, Sc24 2.39", "H121": "F112 0.93", "Br122": "Sc23 2.68, Sc24 2.80"}, "bader_charges_e": {"Sc23": 2.24, "F112": -0.74, "H121": 0.75, "Br122": -0.66}, "gap_eV": {"r²SCAN+rVV10": 4.19, "HSE06-D3(BJ)": 5.38}, "dipole_e_Å": 0.41, "other_bonds_since_the_reactants": "Sc24–Br122 formed, and Sc24–F112 parted"}, {"state": "the path's end", "is": "a minimum", "energy_eV": -0.47, "lengths_Å": {"Br122–Sc23": 2.67, "H121–F112": 0.98, "H121–Br122": 3.88}, "stiff_vibrations_per_cm": [3039], "bonded_neighbours_Å": {"Sc23": "F70 1.99, F97 2.00, F98 2.01, F92 2.01, F99 2.08, Br122 2.67", "F112": "H121 0.98, Sc24 2.20", "H121": "F112 0.98", "Br122": "Sc23 2.67, Sc24 2.71"}, "bader_charges_e": {"Sc23": 2.23, "F112": -0.76, "H121": 0.75, "Br122": -0.64}, "gap_eV": {"r²SCAN+rVV10": 4.32, "HSE06-D3(BJ)": 5.5}, "dipole_e_Å": 0.2, "other_bonds_since_the_reactants": "Sc24–Br122 formed, and Sc24–F101 and Sc24–F112 parted"}, {"state": "the surface after the step", "is": "a minimum", "lengths_Å": {"Br122–Sc23": 2.82}, "bonded_neighbours_Å": {"Sc23": "F70 1.98, F98 2.00, F92 2.00, F97 2.04, F99 2.08, Br122 2.82", "Br122": "Sc24 2.67, Sc23 2.82"}, "bader_charges_e": {"Sc23": 2.25, "Br122": -0.67}, "gap_eV": {"r²SCAN+rVV10": 4.33, "HSE06-D3(BJ)": 5.55}, "band_edges_from_the_vacuum_eV": {"r²SCAN+rVV10": {"highest_filled": -8.26, "lowest_empty": -3.93}, "HSE06-D3(BJ)": {"highest_filled": -8.85, "lowest_empty": -3.3}}, "dipole_e_Å": 0.17, "other_bonds_since_the_reactants": "Sc24–Br122 formed"}, {"state": "the leaving gas", "is": "a molecule of HF", "lengths_Å": {"H121–F112": 0.92}, "stiff_vibrations_per_cm": [4093], "bonded_neighbours_Å": {"F112": "H121 0.92", "H121": "F112 0.92"}, "bader_charges_e": {"F112": -0.72, "H121": 0.72}, "homo_lumo_gap_eV": {"r²SCAN+rVV10": 9.74, "HSE06-D3(BJ)": 10.74}}]}, "structures": {"about": "Positions in Å of the reacting groups and the atoms that hold them, with the vacuum along +z. The minima and saddles are r²SCAN+rVV10's. The slab is periodic in its plane, so two bonded atoms may be printed a cell apart.", "the path's start": "Sc23 8.90 1.24 16.03; Sc24 7.64 -2.55 16.18; F70 8.88 1.42 14.02; F92 10.81 0.59 15.92; F97 9.54 3.13 16.24; F98 7.00 1.88 16.04; F99 8.25 -0.71 15.74; F112 7.78 -1.97 18.13; H121 8.16 -0.98 18.36; Br122 8.79 0.66 18.62", "the saddle": "Sc23 8.86 1.13 15.93; Sc24 7.71 -2.39 16.20; F70 8.94 1.54 13.98; F92 10.79 0.56 15.96; F97 9.51 3.03 16.33; F98 7.00 1.87 16.03; F99 8.25 -0.72 15.19; F112 7.56 -3.28 18.41; H121 8.23 -3.87 18.66; Br122 8.35 -0.41 18.06", "the path's end": "Sc23 8.90 1.22 15.89; Sc24 7.76 -2.18 16.18; F70 8.97 1.65 13.95; F92 10.81 0.59 15.89; F97 9.54 3.07 16.34; F98 7.00 1.87 16.00; F99 8.27 -0.60 15.11; F112 7.35 -3.09 18.14; H121 7.11 -3.93 17.71; Br122 8.44 -0.31 18.03", "the deeper bound state": "Sc23 8.82 1.08 15.91; Sc24 7.69 -2.42 16.07; Sc25 6.44 6.42 16.00; F70 8.90 1.56 13.99; F92 10.74 0.53 16.01; F97 9.50 3.02 16.27; F98 6.99 1.83 16.13; F99 8.23 -0.71 15.10; F111 9.33 5.29 17.98; F112 7.15 6.05 17.92; H121 8.14 5.70 18.02; Br122 8.27 -0.68 18.03"}, "notes_on_the_results": {"doubts": ["At the path's start H121–Br122 parted already. No saddle was located for that, and one may lie higher."]}, "run_times": ["search for a molecule's low forms with the learned potential OrbMol-v2, 2 runs (2 atoms): 9 to 16 s each on 8 vCPUs (AMD EPYC).", "search for the step's paths with the learned potential PET-MAD and D3(BJ) (122 atoms): 4,881 s on 16 vCPUs (AMD EPYC).", "r²SCAN+rVV10 relaxation, with the learned potential PET-MAD choosing the steps, 10 runs (120 to 122 atoms): 69 to 189 s each on 16 vCPUs (AMD EPYC, Intel Xeon).", "r²SCAN+rVV10 single point, with a search for lower electronic states, 13 runs (120 to 122 atoms): 85 to 277 s each on 16 vCPUs (AMD EPYC, Intel Xeon).", "r²SCAN+rVV10 relaxation of a molecule in the DFT code, with the learned potential PET-MAD choosing the steps, 3 runs (2 atoms): 12 to 25 s each on 8 vCPUs (AMD EPYC).", "r²SCAN+rVV10 single point of a molecule in the DFT code, with a search for lower electronic states, 5 runs (2 atoms): 13 to 36 s each on 8 vCPUs (AMD EPYC, AMD EPYC 9755).", "r²SCAN+rVV10 search for saddles and their ends in the DFT code, with the learned potential PET-MAD choosing the steps (122 atoms): 639 s on 16 vCPUs (AMD EPYC).", "rev-vdW-DF2 single point of a molecule in the DFT code, with a search for lower electronic states, 4 runs (2 atoms): 14 to 19 s each on 8 vCPUs (AMD EPYC).", "RPBE single point of a molecule in the DFT code, with a search for lower electronic states, 4 runs (2 atoms): 8 to 9 s each on 8 vCPUs (AMD EPYC).", "HSE06-D3(BJ) single point of a molecule in the DFT code, with a search for lower electronic states, 4 runs (2 atoms): 13 to 21 s each on 8 vCPUs (AMD EPYC).", "ωB97M-V single point of a molecule in the DFT code, with a search for lower electronic states, 4 runs (2 atoms): 32 to 66 s each on 8 vCPUs (AMD EPYC).", "rev-vdW-DF2 single point, with a search for lower electronic states, 4 runs (120 to 122 atoms): 55 to 99 s each on 16 vCPUs (AMD EPYC, Intel Xeon, Intel Xeon 6975P-C).", "RPBE single point, with a search for lower electronic states, 4 runs (120 to 122 atoms): 38 to 96 s each on 16 vCPUs (AMD EPYC, Intel Xeon).", "HSE06-D3(BJ) single point, with a search for lower electronic states, 2 runs (120 atoms): 691 to 806 s each on 16 vCPUs (Intel Xeon).", "ωB97M-V single point, with a search for lower electronic states, 2 runs (120 atoms): 1,162 to 1,842 s each on 16 vCPUs (AMD EPYC).", "rev-vdW-DF2 single points on 4 structures in the DFT code, with a search for lower electronic states (122 atoms): 421 s on 16 vCPUs (AMD EPYC 9755).", "RPBE single points on 4 structures in the DFT code, with a search for lower electronic states (122 atoms): 221 s on 16 vCPUs (Intel Xeon).", "HSE06-D3(BJ) single points on 4 structures in the DFT code, with a search for lower electronic states (122 atoms): 2,603 s on 16 vCPUs (AMD EPYC 9755).", "ωB97M-V single points on 4 structures in the DFT code, with a search for lower electronic states (122 atoms): 8,099 s on 16 vCPUs (Intel Xeon 6975P-C).", "r²SCAN+rVV10 force constants by finite differences in the DFT code, 5 runs (120 to 122 atoms): 480 to 1,698 s each on 16 vCPUs (AMD EPYC, AMD EPYC 9755, Intel Xeon).", "r²SCAN+rVV10 force constants by finite differences in the DFT code, 2 runs (2 atoms): 31 to 41 s each on 8 vCPUs (AMD EPYC).", "search for bound states with the learned potential PET-MAD and D3(BJ) (122 atoms): 394 s on 16 vCPUs (AMD EPYC).", "HSE06-D3(BJ) single point, with a search for lower electronic states, 2 runs (120 to 122 atoms): 18 to 24 s each on one H100.", "ωB97M-V single point, with a search for lower electronic states (122 atoms): 46 s on one H100.", "ωB97M-V single point, with a search for lower electronic states (120 atoms): 54 s on one H200.", "search for low forms with the learned potential PET-MAD and D3(BJ) (120 atoms): 2,285 s on 16 vCPUs (AMD EPYC).", "r²SCAN+rVV10 relaxation of a molecule in the DFT code, with the learned potential OrbMol-v2 choosing the steps, 2 runs (2 atoms): 12 to 13 s each on 16 vCPUs (AMD EPYC)."]}